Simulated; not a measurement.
{"formula": "La4AsN2", "space_group": "Cmcm", "property": "electric field gradients and quadrupole couplings", "method": {"name": "r²SCAN", "program": "dft", "known_error": "These runs use the DFT code's usual PAW data, as the ground state did."}, "notes": ["The gradients are for atoms at rest. Vzz is the tensor's principal value of largest size. A coupling is the size of eQVzz/h, for the isotope's tabulated quadrupole moment Q (Stone, IAEA, INDC(NDS)-0833, 2021). A site's number counts its element's sites in the structure's order.", "At La1, La2, La3 and N, a coarser mesh of k-points may change the gradient by up to a quarter, or by 0.04 × 10²¹ V/m² where it is small.", "The gradients are those of the magnetic state, whose order, uneven filling of the orbitals or slight distortion can give a site a gradient or an asymmetry that the structure's symmetry forbids. Where it makes a site's atoms differ, the largest is given. An NQR line leaves out the hyperfine field of that order, which would split it."], "caution": "The crystal's structure or ground state is in some doubt; see the notes after the results.", "structure": {"cell": {"a": 4.002, "b": 12.695, "c": 12.694}, "sites": [["La", "4a", 0, 0, 0], ["La", "4c", 0, 0.4242, 0.25], ["La", "8f", 0, 0.2707, 0.6093], ["As", "4c", 0, 0.099, 0.25], ["N", "8f", 0, 0.3574, 0.0588]], "relaxed_in": "r²SCAN", "starting_structure": "a calculated one from the Alexandria database"}, "values": {"sites": {"La1": {"Vzz_1e21_V_per_m2": 13.2, "asymmetry": 0.14, "isotope": "139La", "quadrupole_coupling_size_MHz": 65.7, "highest_NQR_line_MHz": 14.1}, "La2": {"Vzz_1e21_V_per_m2": -17.9, "asymmetry": 0.15, "isotope": "139La", "quadrupole_coupling_size_MHz": 89.1, "highest_NQR_line_MHz": 19.0}, "La3": {"Vzz_1e21_V_per_m2": 14.6, "asymmetry": 0.19, "isotope": "139La", "quadrupole_coupling_size_MHz": 72.9, "highest_NQR_line_MHz": 15.6}, "As": {"Vzz_1e21_V_per_m2": -4.97, "asymmetry": 0.08, "Vzz_axis": "along a", "isotope": "75As", "quadrupole_coupling_size_MHz": 37.4, "highest_NQR_line_MHz": 18.7}, "N": {"Vzz_1e21_V_per_m2": -1.63, "asymmetry": 0.09, "isotope": "14N", "quadrupole_coupling_size_MHz": 0.807, "highest_NQR_line_MHz": 0.622}}}, "ground_state": {"method": "r²SCAN", "program": "dft", "energy_above_hull_meV_per_atom": 61, "magnetic_order": "ferromagnetic", "kind_of_order_is_decided_in_this_method": false}, "notes_on_the_results": {"notes": ["The remaining notes are on the crystal's structure and ground state.", "The magnetic order is undecided, since no order with opposed spins was tried. DFT often gives a metal weak moments that the real one lacks, so this one's may not be real."]}, "run_times": {"this_property": ["r²SCAN single point with electric field gradients (14 atoms, 640 k-points, spin-polarised): 97 s on 16 vCPUs (Intel Xeon).", "r²SCAN single point with electric field gradients on a coarser k-mesh as a check (14 atoms, 288 k-points, spin-polarised): 12 min on 4 vCPUs (Intel Xeon).", "Together these used 75 vCPU-minutes."]}}